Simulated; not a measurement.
{"formula": "CaMg14Hf", "space_group": "P4/mmm", "property": "plasma frequency and Fermi velocity", "method": {"name": "r²SCAN", "program": "The DFT code and BoltzTraP2 26.3.1", "known_error": "In our tests on 28 metals, its plasma frequencies missed the measured ones by 13% in the median and were mostly too high, most of all in the magnets Fe and FeSn, at 1.7 and 2.6 times the measured."}, "notes": ["BoltzTraP2 interpolated the bands from 2415 irreducible k-points. The sums over the Fermi surface are at 300 K, without spin–orbit coupling. The plasma frequency is Drude's, unscreened. All electrons are taken to have one mean free path λ, which isn't calculated. Correlations that make electrons heavier are left out."], "values": {"plasma_frequency_eV": 4.08, "rms_fermi_velocity_1e5_m_per_s": 5.55, "resistivity_times_mean_free_path_1e-16_ohm_m2": 18.0, "lowest_plasma_frequency_eV": 4.04, "highest_plasma_frequency_eV": 4.1, "resistivity_times_mean_free_path_along_best_axis_1e-16_ohm_m2": 17.9, "resistivity_times_mean_free_path_along_worst_axis_1e-16_ohm_m2": 18.1}, "structure": {"cell": {"a": 6.718, "c": 8.238}, "sites": [["Ca", "1a", 0, 0, 0], ["Mg", "1b", 0, 0, 0.5], ["Mg", "1d", 0.5, 0.5, 0.5], ["Mg", "2e", 0, 0.5, 0.5], ["Mg", "2f", 0, 0.5, 0], ["Mg", "8r", 0.2615, 0.2615, 0.2581], ["Hf", "1c", 0.5, 0.5, 0]], "relaxed_in": "r²SCAN", "starting_structure": "a calculated one from the Alexandria database"}, "ground_state": {"method": "r²SCAN", "program": "dft", "energy_above_hull_meV_per_atom": 72, "magnetic_order": "none"}, "notes_on_the_results": {"notes": ["The plasma frequency is 4.10 eV in the ab plane and 4.04 along c, with a root mean square of 4.08. On their own k-mesh, these sums have 0.48 states per eV and atom at the Fermi level.", "The resistivity times λ is 18.1 × 10⁻¹⁶ Ω m² in the ab plane and 17.9 along c, with a harmonic mean of 18.0."]}, "run_times": {"this_property": ["r²SCAN single point with band energies, 12 runs (16 atoms, 128 k-points): from 13 s (bands at 70 k-points) to 61 s (bands at 1,207 k-points) on 16 vCPUs, summing to 5.9 min.", "BoltzTraP2, band interpolation and Boltzmann transport, 6 runs (16 atoms, 9 bands): from 3 s (30 irreducible k-points) to 57 s (2,415 irreducible k-points) on 4 vCPUs (AMD EPYC), summing to 90 s.", "Together these used 1.7 vCPU-hours."]}}